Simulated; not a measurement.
{"formula": "CaMgAgGa", "space_group": "F-43m", "property": "relaxed structure and formation energy", "method": {"name": "r²SCAN", "program": "dft", "known_error": "On alloys and other crystals with few anions or none in our tests, it missed measured formation enthalpies by 0.05 eV per atom and volumes by 1.5% on average. Its competing phases and elements may have used any of our builds. Put on one zero, their energies agreed within 0.13 meV per atom in nine of ten, but about one magnetic run in fifty ended in another state."}, "notes": ["A learned potential took the relaxation's first steps, and DFT finished it. No distortion of lower symmetry was looked for, except any that an order of spins or orbitals brings, so the crystal may be unstable against one.", "The hull is built from a list of measured and predicted phases of these elements, in the same method. Most of those were relaxed by a learned potential and then loosely by DFT, which in a few left the potential's cell as it was.", "In our tests the cohesive energies of 22 transition metals missed by 0.4 eV per atom on average, and a compound carries its elements' errors in proportion.", "The states at the Fermi level are averaged over about 0.1 eV.", "The formation energy is relative to fcc Ca, hcp Mg, fcc Ag and α-Ga.", "Our list of phases has no other structure of this formula, so none was compared."], "structure": {"cell": {"a": 6.97}, "sites": [["Ca", "4a", 0, 0, 0], ["Mg", "4b", 0.5, 0.5, 0.5], ["Ag", "4c", 0.25, 0.25, 0.25], ["Ga", "4d", 0.75, 0.75, 0.75]], "relaxed_in": "r²SCAN", "before_relaxation": {"source": "a calculated one from the Alexandria database", "space_group": "F-43m", "cell": {"a": 7.018}, "sites": [["Ca", "4a", 0, 0, 0], ["Mg", "4b", 0.5, 0.5, 0.5], ["Ag", "4c", 0.25, 0.25, 0.25], ["Ga", "4d", 0.75, 0.75, 0.75]]}}, "values": {"formation_energy_eV_per_atom": -0.292, "energy_above_hull_meV_per_atom": 86, "cohesive_energy_eV_per_atom": 2.67, "band_gap_eV": 0.0, "states_at_fermi_level_per_eV_per_atom": 0.47, "unenhanced_sommerfeld_coefficient_mJ_per_K2_per_mol_of_atoms": 1.11, "density_g_per_cm3": 4.75, "volume_Å3_per_atom": 21.17, "magnetic_order": "none", "dimensions_of_bonding": 3, "is_polar": false, "nearest_neighbours_Å": {"Ca–Ag": 3.02, "Ca–Ga": 3.02, "Mg–Ag": 3.02}, "neighbours": {"Ca": "4 Ag at 3.02 Å, 4 Ga at 3.02 Å and 6 Mg at 3.49 Å", "Mg": "4 Ag at 3.02 Å, 4 Ga at 3.02 Å and 6 Ca at 3.49 Å", "Ag": "4 Ca at 3.02 Å, 4 Mg at 3.02 Å and 6 Ga at 3.49 Å", "Ga": "4 Ca at 3.02 Å, 4 Mg at 3.02 Å and 6 Ag at 3.49 Å"}, "lowest_mixture_of_other_formulas": [{"formula": "Ca3Ga5", "space_group": "Cmcm", "share_of_atoms": 0.4, "formation_energy_eV_per_atom": -0.588, "structure_is_from": "the Materials Project"}, {"formula": "MgAg", "space_group": "Pm-3m", "share_of_atoms": 0.3, "formation_energy_eV_per_atom": -0.211, "structure_is_from": "the Materials Project"}, {"formula": "CaMgAg", "space_group": "Pnma", "share_of_atoms": 0.3, "formation_energy_eV_per_atom": -0.267, "structure_is_from": "OQMD"}], "energy_above_that_mixture_meV_per_atom": 86}, "notes_on_the_results": {"notes": ["No lower state came from starting with parallel or opposed spins."]}, "run_times": {"relaxation_and_ground_state": ["The learned potential PET-MAD, first guess at the structure, which DFT may not use (4 atoms): 15 s on 4 vCPUs (AMD EPYC).", "r²SCAN single point, 8 runs: from 5 s (4 atoms, 5×5×5 k-mesh, spin-polarised) to 19 s (8 atoms, 256 k-points, spin-polarised, light settings) on 4 vCPUs, summing to 72 s.", "r²SCAN relaxation, 2 runs (4 atoms, 4 steps): 9 s (432 k-points) and 15 s (14×14×14 k-mesh) on 4 vCPUs (AMD EPYC).", "r²SCAN single point with band energies (4 atoms, 8×8×8 k-mesh, bands at 96 k-points): 11 s on 4 vCPUs (Intel Xeon).", "Together these used 8.1 vCPU-minutes."]}}